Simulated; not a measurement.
{"material": "amorphous SiO₂/largely crystalline HfO₂ with an oxide layer of 50% Ga and 50% Nb", "family": "dipole layers between amorphous silica and largely crystalline hafnia", "design": {"dopant": "Ga", "codopant": "Nb", "share": 50}, "added_cations_1e14_per_cm2": {"Ga": 3.63, "Nb": 3.63}, "method": "Learned potentials made this structure. NEP89 quenched the two films, and PET-MAD relaxed them, and then, with every mass set to 25 u, melted the middle of the stack at 5000 K, held it at 3200 K for 4.5 ps, cooled it to 1400 K in 9 ps and then to 100 K, and relaxed it. r²SCAN at 500 eV (PAW, Γ point, dipole correction) then relaxed it for up to 12 steps, towards 0.12 eV/Å. Atoms tagged 0 stayed where the potentials put them, and those tagged 2 moved as one body. The undoped stacks' and crystalline oxides' values were calculated beforehand in the DFT code, with the same PAW files. A threshold shift is the vacuum step of a blank, which is the same stack with a layer of HfO₂, less this stack's.", "check_against_measurements": "This method missed its check: for six elements, differences between mean shifts were 0.32 V off, where 0.25 was allowed and predicting no change gives 0.44. That supports a large change's direction, and not its size. The other quantities are unchecked. No measured shift was compared for Ga. No measured shift was compared for Nb.", "limits": "There is no silicon channel, gate metal or fixed charge, and the layer was put at the interface by hand. The potentials have no explicit long-range electrostatics. PET-MAD's energies favour large dipoles more than r²SCAN's do, so it probably exaggerates differences between layers. The slab's free faces can set its gap. The melt's height is fixed by an assumed volume for each oxide, which the added thickness mostly repeats.", "note": "This is one small glass. Its step scatters from glass to glass by 0.6 to 1.2 V, depending on the layer, so only the mean of many is a prediction. A state's shares are as the DFT code divides it among the atoms, and another division would give other shares.", "zero_of_the_shifts": "The blank only adds HfO₂ to HfO₂, which should shift nothing, yet its vacuum step lies 0.26 ± 0.05 V from that of the stack with no layer, for an unknown cause. So the zero of these shifts is unsure by about that much, and those from the blank were mostly more negative than the measured ones. This layer's mean shift is negative from the blank and positive from the stack with no layer, so the calculation doesn't show which way it moves a threshold.", "threshold_shift_of_all_cells_V": {"mean": -0.053, "standard_error": 0.07, "cells": 127, "mean_from_the_stack_with_no_layer": 0.209}, "r2SCAN": {"vacuum_step_hafnia_less_silica_eV": -0.633, "slab_gap_eV": 3.021, "highest_filled_state_shares": {"O": 0.95, "Si": 0.0, "Hf": 0.04, "Nb": 0.0, "Ga": 0.0}, "lowest_empty_state_shares": {"O": 0.31, "Si": 0.01, "Hf": 0.05, "Nb": 0.61, "Ga": 0.02}, "threshold_shift_V": -1.062, "largest_force_left_eV_per_angstrom": 0.084, "dopants": {"Ga": {"effective_coordination_number": 3.92, "oxygen_bond_angstrom": 1.869, "share_of_its_oxygens_on_Si": 0.2, "share_of_its_oxygens_on_Hf": 0.67}, "Nb": {"effective_coordination_number": 4.57, "oxygen_bond_angstrom": 1.91, "share_of_its_oxygens_on_Si": 0.17, "share_of_its_oxygens_on_Hf": 0.72}}, "Si_O_Si_bridges": 43, "oxygens_on_one_Si": 10, "O_O_bonds": 0}, "structure_from_the_learned_potentials": {"cell_angstrom": [10.5, 10.5, 29.0], "elements": "O O O O O Si Si O O O O O O O Si O O Si O O O Si Si Si Si O O Si O O O Si O Si O O O O O O O Si O O O Si O Si O O Si Si O O Si O Si O O Si Si O O O Si O Si O O Si O Si O O O O Hf Hf O Hf Hf O O O O O O O O Hf O O Hf Hf O Hf O Hf Hf O O O Hf O Hf Hf O Hf O Hf O O O O Hf O Hf Hf O Hf O Hf O Hf O O O O O O O O O O O O O O O Hf Hf Hf O O Nb O Nb O O O O Ga O Ga O O Nb O Nb Ga O O O O O O Ga O", "tags": "000100001100000111100001011101001111100100100110101111101101001110011110211212212211111222212122211111211222112122121222111211122212112221212112111111111111111111111111", "positions_angstrom": [[8.595, 2.858, 5.136], [7.49, 2.323, 7.446], [4.572, 2.184, 7.73], [6.721, 7.244, 13.196], [8.938, 7.068, 8.387], [7.246, 3.088, 6.037], [4.482, 1.883, 6.141], [7.182, 4.684, 6.319], [7.31, 3.577, 11.708], [4.615, 0.026, 9.495], [0.291, 10.341, 7.8], [3.583, 8.041, 5.684], [9.866, 8.601, 6.094], [5.073, 6.066, 6.248], [10.054, 2.414, 5.738], [9.871, 3.443, 11.509], [2.849, 6.082, 11.853], [4.597, 1.665, 9.261], [4.732, 3.967, 11.878], [5.875, 2.416, 5.457], [7.478, 7.368, 6.286], [3.532, 6.531, 6.288], [8.811, 2.454, 8.368], [6.134, 7.735, 11.699], [6.568, 6.095, 6.822], [8.602, 3.724, 9.292], [2.077, 10.416, 10.169], [5.038, 0.168, 12.782], [2.935, 6.519, 7.808], [3.6, 4.87, 9.69], [10.207, 0.818, 5.4], [3.209, 9.513, 6.271], [6.82, 0.898, 16.495], [10.276, 8.99, 11.57], [3.273, 8.105, 10.162], [1.529, 1.879, 12.083], [9.037, 1.15, 9.316], [2.65, 5.409, 5.474], [6.499, 6.269, 8.443], [5.861, 2.358, 9.982], [4.184, 0.282, 5.896], [2.167, 3.931, 6.015], [1.353, 6.156, 9.733], [8.343, 9.506, 7.913], [10.048, 2.59, 7.348], [7.737, 6.716, 9.467], [5.146, 0.022, 14.438], [9.527, 10.202, 8.81], [8.331, 5.735, 10.631], [0.786, 3.398, 5.312], [4.122, 5.3, 11.174], [2.561, 1.112, 11.192], [9.855, 9.244, 10.049], [5.254, 6.474, 11.227], [2.114, 7.14, 10.843], [2.064, 4.099, 7.65], [3.273, 9.558, 9.438], [3.553, 0.357, 12.253], [1.741, 9.798, 5.676], [8.578, 4.127, 10.864], [8.673, 8.107, 7.118], [3.147, 9.31, 7.874], [1.168, 8.181, 11.599], [4.203, 7.846, 14.509], [2.801, 7.363, 15.155], [3.262, 2.797, 5.61], [2.335, 5.307, 8.72], [7.148, 7.934, 10.438], [5.859, 1.527, 12.456], [5.897, 2.872, 11.524], [9.344, 7.939, 12.382], [0.245, 10.005, 6.21], [3.932, 2.742, 23.798], [7.957, 0.749, 18.791], [0.566, 4.145, 18.413], [1.49, 2.742, 23.858], [9.906, 0.961, 19.231], [2.639, 4.491, 23.432], [9.14, 7.991, 21.844], [6.013, 8.645, 14.872], [0.051, 6.24, 22.334], [9.18, 9.746, 23.794], [5.38, 6.299, 20.29], [3.39, 4.114, 17.757], [2.681, 5.976, 19.781], [2.666, 10.221, 19.713], [2.756, 0.913, 16.007], [9.18, 2.745, 23.796], [6.738, 2.743, 23.851], [2.638, 0.991, 23.432], [6.419, 0.994, 22.033], [10.299, 2.652, 20.212], [7.885, 4.493, 23.425], [4.238, 4.736, 19.581], [1.49, 9.739, 23.857], [0.053, 2.743, 22.328], [9.142, 0.999, 21.84], [4.821, 1.543, 16.034], [0.301, 8.078, 16.35], [2.421, 8.486, 16.337], [4.84, 2.798, 20.118], [9.243, 8.94, 17.497], [2.639, 7.99, 23.434], [8.97, 7.009, 15.541], [9.53, 4.533, 19.647], [5.301, 6.243, 22.324], [6.415, 4.494, 22.034], [7.886, 7.992, 23.426], [3.753, 8.268, 18.565], [2.335, 7.871, 19.927], [3.892, 0.994, 21.846], [5.272, 5.785, 18.005], [6.739, 6.244, 23.849], [3.932, 9.746, 23.803], [9.398, 7.974, 19.405], [3.89, 7.997, 21.847], [5.644, 7.734, 18.914], [7.888, 0.994, 23.423], [1.167, 0.992, 22.042], [0.054, 9.741, 22.327], [10.367, 6.341, 20.252], [4.358, 0.795, 19.843], [0.636, 6.133, 16.732], [5.301, 2.743, 22.325], [0.142, 9.934, 15.35], [8.92, 5.169, 13.361], [9.567, 1.818, 17.194], [1.165, 4.494, 22.046], [1.492, 6.24, 23.864], [3.935, 6.243, 23.8], [10.229, 9.705, 20.181], [6.74, 9.744, 23.852], [7.463, 8.484, 19.2], [3.23, 5.867, 15.846], [9.136, 4.499, 21.841], [3.888, 4.497, 21.844], [9.18, 6.242, 23.805], [5.375, 9.684, 20.196], [1.167, 7.987, 22.045], [2.679, 10.001, 17.646], [5.301, 9.744, 22.328], [0.675, 1.394, 15.982], [0.974, 0.538, 17.87], [6.417, 7.994, 22.035], [8.596, 6.813, 13.666], [7.932, 3.456, 19.02], [4.901, 4.801, 16.297], [5.788, 3.132, 17.166], [8.285, 3.947, 16.343], [1.217, 3.338, 15.769], [7.826, 9.383, 14.419], [8.094, 5.734, 16.669], [1.321, 7.357, 14.535], [7.56, 9.828, 17.611], [0.978, 8.169, 18.471], [3.322, 2.128, 10.167], [1.622, 4.628, 17.011], [5.599, 9.218, 12.215], [7.718, 2.536, 17.409], [10.327, 2.056, 12.531], [4.41, 0.621, 17.834], [6.197, 8.637, 16.87], [9.828, 1.662, 14.252], [4.481, 3.328, 15.136], [10.039, 10.395, 12.376], [6.391, 5.817, 15.708], [9.315, 10.343, 14.129], [8.668, 6.081, 18.379]]}, "structure_after_r2SCAN": {"cell_angstrom": [10.5, 10.5, 29.0], "elements": "O O O O O Si Si O O O O O O O Si O O Si O O O Si Si Si Si O O Si O O O Si O Si O O O O O O O Si O O O Si O Si O O Si Si O O Si O Si O O Si Si O O O Si O Si O O Si O Si O O O O Hf Hf O Hf Hf O O O O O O O O Hf O O Hf Hf O Hf O Hf Hf O O O Hf O Hf Hf O Hf O Hf O O O O Hf O Hf Hf O Hf O Hf O Hf O O O O O O O O O O O O O O O Hf Hf Hf O O Nb O Nb O O O O Ga O Ga O O Nb O Nb Ga O O O O O O Ga O", "tags": "000100001100000111100001011101001111100100100110101111101101001110011110211212212211111222212122211111211222112122121222111211122212112221212112111111111111111111111111", "positions_angstrom": [[8.595, 2.858, 5.136], [7.49, 2.323, 7.446], [4.572, 2.184, 7.73], [6.741, 7.252, 13.128], [8.938, 7.068, 8.387], [7.246, 3.088, 6.037], [4.482, 1.883, 6.141], [7.182, 4.684, 6.319], [7.368, 3.528, 11.693], [4.638, 0.028, 9.484], [0.291, 10.341, 7.8], [3.583, 8.041, 5.684], [9.866, 8.601, 6.094], [5.073, 6.066, 6.248], [10.054, 2.414, 5.738], [9.934, 3.489, 11.466], [2.89, 6.09, 11.838], [4.619, 1.666, 9.256], [4.788, 3.985, 11.84], [5.875, 2.416, 5.457], [7.478, 7.368, 6.286], [3.532, 6.531, 6.288], [8.811, 2.454, 8.368], [6.149, 7.749, 11.649], [6.568, 6.095, 6.822], [8.618, 3.734, 9.279], [2.092, 10.435, 10.144], [5.05, 0.164, 12.735], [2.935, 6.519, 7.808], [3.609, 4.868, 9.672], [10.207, 0.818, 5.4], [3.209, 9.513, 6.271], [6.897, 0.907, 16.384], [10.302, 8.985, 11.539], [3.301, 8.116, 10.155], [1.549, 1.894, 12.063], [9.034, 1.149, 9.315], [2.65, 5.409, 5.474], [6.499, 6.269, 8.443], [5.893, 2.368, 9.947], [4.184, 0.282, 5.896], [2.167, 3.931, 6.015], [1.367, 6.161, 9.737], [8.343, 9.506, 7.913], [10.048, 2.59, 7.348], [7.736, 6.72, 9.456], [5.189, 0.015, 14.379], [9.527, 10.202, 8.81], [8.31, 5.736, 10.62], [0.786, 3.398, 5.312], [4.152, 5.308, 11.145], [2.577, 1.116, 11.179], [9.878, 9.224, 10.018], [5.283, 6.482, 11.167], [2.145, 7.149, 10.837], [2.064, 4.099, 7.65], [3.29, 9.567, 9.433], [3.553, 0.34, 12.237], [1.741, 9.798, 5.676], [8.609, 4.139, 10.853], [8.673, 8.107, 7.118], [3.147, 9.31, 7.874], [1.205, 8.201, 11.579], [4.264, 7.839, 14.382], [2.862, 7.358, 15.032], [3.262, 2.797, 5.61], [2.335, 5.307, 8.72], [7.167, 7.958, 10.398], [5.86, 1.526, 12.41], [5.933, 2.873, 11.49], [9.369, 7.915, 12.312], [0.245, 10.005, 6.21], [4.018, 2.742, 23.661], [8.029, 0.753, 18.677], [0.668, 4.157, 18.272], [1.576, 2.742, 23.721], [9.984, 0.959, 19.118], [2.726, 4.491, 23.296], [9.226, 7.991, 21.707], [6.059, 8.641, 14.798], [0.137, 6.24, 22.197], [9.267, 9.746, 23.657], [5.495, 6.276, 20.15], [3.458, 4.104, 17.63], [2.77, 5.987, 19.676], [2.754, 10.222, 19.587], [2.828, 0.913, 15.887], [9.266, 2.745, 23.66], [6.825, 2.743, 23.714], [2.725, 0.991, 23.295], [6.506, 0.993, 21.896], [10.404, 2.651, 20.074], [7.972, 4.492, 23.288], [4.313, 4.743, 19.445], [1.576, 9.739, 23.72], [0.139, 2.743, 22.191], [9.228, 0.999, 21.703], [4.878, 1.563, 15.925], [0.372, 8.07, 16.241], [2.498, 8.482, 16.213], [4.915, 2.804, 19.979], [9.311, 8.953, 17.374], [2.725, 7.99, 23.297], [9.041, 7.004, 15.445], [9.636, 4.53, 19.51], [5.387, 6.243, 22.187], [6.501, 4.493, 21.897], [7.972, 7.992, 23.289], [3.806, 8.261, 18.445], [2.39, 7.868, 19.811], [3.978, 0.993, 21.709], [5.308, 5.811, 17.858], [6.825, 6.244, 23.712], [4.019, 9.745, 23.666], [9.477, 7.971, 19.289], [3.977, 7.997, 21.71], [5.703, 7.767, 18.831], [7.975, 0.993, 23.286], [1.254, 0.992, 21.905], [0.141, 9.74, 22.19], [10.465, 6.345, 20.116], [4.439, 0.803, 19.716], [0.716, 6.127, 16.595], [5.388, 2.743, 22.188], [0.21, 9.93, 15.237], [8.911, 5.152, 13.273], [9.65, 1.819, 17.093], [1.252, 4.494, 21.91], [1.578, 6.24, 23.728], [4.021, 6.243, 23.664], [10.319, 9.7, 20.049], [6.826, 9.744, 23.715], [7.547, 8.477, 19.078], [3.291, 5.862, 15.716], [9.223, 4.499, 21.704], [3.974, 4.497, 21.707], [9.267, 6.242, 23.668], [5.455, 9.677, 20.046], [1.254, 7.987, 21.908], [2.76, 10.003, 17.529], [5.387, 9.744, 22.191], [0.745, 1.383, 15.875], [1.055, 0.536, 17.755], [6.503, 7.994, 21.898], [8.61, 6.796, 13.596], [8.031, 3.451, 18.896], [4.993, 4.808, 16.176], [5.875, 3.164, 17.037], [8.383, 3.925, 16.213], [1.28, 3.317, 15.628], [7.864, 9.371, 14.337], [8.198, 5.7, 16.554], [1.383, 7.364, 14.408], [7.628, 9.824, 17.511], [1.042, 8.163, 18.33], [3.357, 2.134, 10.173], [1.713, 4.619, 16.848], [5.618, 9.234, 12.146], [7.8, 2.523, 17.294], [10.35, 2.097, 12.496], [4.484, 0.638, 17.715], [6.234, 8.653, 16.786], [9.841, 1.669, 14.194], [4.514, 3.334, 15.03], [10.066, 10.398, 12.318], [6.501, 5.804, 15.577], [9.347, 10.346, 14.067], [8.761, 6.07, 18.257]]}, "run_times": ["melt and quench of 2 cells with the learned potential PET-MAD, 64 runs (168 atoms): 3,096 to 5,842 s each on 4 vCPUs (AMD EPYC, Intel Xeon).", "r²SCAN relaxation, 127 runs (168 atoms): 116 to 860 s each on 16 vCPUs (AMD EPYC, Intel Xeon).", "HSE06 single point, 4 runs (168 atoms): 423 to 811 s each on 16 vCPUs (AMD EPYC, Intel Xeon)."]}